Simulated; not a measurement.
{"subject": "A step of wet etching: the W–O bond of WO₂(OH)–OWO₂OH, attacked in water by water, with 2 further water molecules", "context": "The cluster is a free molecule that stands for one site of WO₃, as on the metal in an oxidising bath, with no lattice to hold it. A metal starts with at most four neighbours here, fewer than it has in many solids, and so may react far more easily than its film. Its levels include its uptake of water, which is taken to be fast, so they aren't like for like with a nonmetal's. It can take up only the case's own few waters, which it shares with any second metal, so it may still have too few. The etchant is met in rinses and every aqueous bath. Clusters and etchants are crossed systematically, so this needn't be a workable etch, and one step's rate isn't a film's etch rate.", "cluster_smiles": "[O]=[W](=[O])([OH])[O:2][W:1](=[O])(=[O])[OH]", "etchant_smiles": "[OH2:3]", "numbered_atoms": "1 is the centre, 2 leaves it, and 3 or an atom like it attacks. Protons on N, O, S and halogens are free to move, so the names are of the starting forms.", "total_charge": 0, "method": {"search": "A learned potential (OrbMol-v2), with a correction for the solvent that we fitted to DFT, searched at random for the complexes, intermediates and saddles, with protons passing directly or by way of the other molecules. It kept only paths on which the named etchant breaks the named bond, though a water may bind the centre too, and which leave the cluster's other bonds whole. So an attack by another of the molecules, on another bond or on a capping group may be faster. It also left out structures with a further bridge to a metal, which can be much lower. Most of that search ran on a quicker network that we taught to copy the potential, which then refined the lowest. A second search tried more of the waters on each metal, and other ways of sharing them and their protons, at the minima and saddles of the likelier paths, and a third did so again at those that then seemed to decide the barrier. DFT converged those that seemed clearly lower, and ωB97M-V chose among them. B3LYP-D4 binds each of a metal's ligands about 10 kJ/mol more weakly than ωB97M-V. That, and its liking for H₃O⁺, were then allowed for in choosing those forms, the paths and the side wells. All structures are closed shells, so no path by way of radicals, or of the solid's own electrons and holes, was searched.", "structures_and_vibrations": "B3LYP-D4 in PySCF, in a C-PCM continuum of water with SMD's radii (but at least 2 Å for metals), then converged the lowest candidates, followed each saddle downhill to both its ends by relaxations in short steps, and gave the vibrations, by differences of its forces. Its basis is def2-SVP on H to F, and def2-TZVP on heavier atoms without the main groups' f functions, with diffuse functions on N, chalcogens and halogens. Every structure, vibration and energy here is from DFT or beyond. ", "energies": "Final energies are single points by PySCF, in the def2-TZVPD basis with density fitting, in SMD's continuum of water at 25 °C, with SMD18's radii for Br and I and at least 2 Å for each metal. Elements past Kr have def2's scalar-relativistic core potentials, and there is no other relativity, no spin–orbit coupling and no counterpoise correction. The second continuum is C-PCM, with 1.2 times the van der Waals radii (1.32 Å for H, and at least 2.4 Å for metals) and no surface tensions. The values in a vacuum are on the same structures. There most ions with two or more negative charges don't bind their last electrons, which only the basis holds in. CCSD(T) is a composite estimate of its basis limit in a vacuum, with ωB97M-V's solvation energy added: Hartree–Fock in quadruple zeta, MP2's correlation extrapolated from triple and quadruple zeta (both by PySCF), and Psi4's DLPNO-CCSD(T) less its local MP2 in triple zeta, with its normal cut-offs, but for a tight one on pairs and looser ones on triples. The bases are jun-cc-pV(n+d)Z for H, B to F and Al to Cl, cc-pwCVnZ for the d block, and aug-cc-pwCVnZ less its highest diffuse shell for the heavier p block, with core potentials from Cu on. The d block's outer cores and the heavier p block's d shells are correlated, and other cores are frozen. On 14 small reactions of ours, the local approximation was 0.014 eV (0.6% of their mean size) from canonical CCSD(T) on average, and at most 0.04 eV (3%), and bound every complex a little too weakly.", "charges_and_bond_orders": "Charges, Wiberg's bond orders (both in intrinsic atomic orbitals) and frontier levels are ωB97M-V's in SMD. Atoms are numbered by their lines in that point's own structure, and angles are in degrees.", "free_energies": "A free energy adds to each method's energy the zero-point and thermal terms of a rigid rotor and harmonic oscillator, with Grimme's free-rotor entropy for soft modes, at 1 mol/L. Each state is the lowest arrangement that was found for it, with no symmetry number or entropy of conformers, so values are for one bond. Changes of conformer and of hydrogen bonds, the moves of protons away from an intermediate's centre or within the reactants' and products' complexes, and a metal's uptake of water are all taken to be fast.", "barriers_and_rates": "The barrier is the largest rise in free energy along the path, from the separate reactants, their complex, or any intermediate that is reached before that rise's top. B3LYP-D4, with estimated thermal terms, judges which minima off the path are so reached. But where such a minimum seemed deep enough to raise the barrier, and its way in lay within about 30 kJ/mol of that top, ωB97M-V at 25 °C settles it for all methods. Every method's barrier is along the path that is lowest by ωB97M-V, which needn't be its own lowest. Rates are Eyring's, with no tunnelling or recrossing. The continuum is that of pure water at 25 °C at every temperature, which is a rough stand-in for a hot or concentrated bath, and its own entropy is counted in the energy. Bringing molecules together costs a gas's entropy here, so a barrier from the separate reactants probably grows too fast with temperature, by roughly 15 kJ/mol in 100 K, and these rates give no reliable activation energy."}, "known_errors": "These calculations missed their check against measurements, in every method. On 31 measured rates of molecules in water, ωB97M-V's barriers are 13 kJ/mol (17%) off on average, which is over a hundredfold in rate. It orders 49 of 53 clearly different pairs of molecules' rates rightly, but its differences are about as far off as the measured ones are large. Against 19 etch rates of Si, Ge and their compounds, each taken as one site's barrier, it's 27 kJ/mol (30%) off, and orders only 16 of 21 clear pairs rightly, so it doesn't predict selectivities. Its 22 activation energies are 30 kJ/mol (51%) too low on average. No molecule tested an oxidation, fluoride's attack on Si, or any bond of Si or Ge but Si–O, and nothing tested HfO₂, ZrO₂, a low-k film or any III–V compound but AlN. For metals, ωB97M-V's barriers are 15 kJ/mol (29%) too low on average for eight exchanges on dissolved Al and Ga. Against nine etch rates of metals' oxides they are 44 (54%) too low, and order only 8 of 14 clear pairs rightly. In our own tests, three new searches in place of the one, with an earlier and less thorough way of following them up, moved 102 barriers by 4 kJ/mol (6%) on average, 13 of them by over 10, and by at most 26. Converging and vibrating the structures again in a triple-zeta basis on every atom moved 21 smaller cases' barriers by 1.2 kJ/mol (1.4%) on average, and by at most 4. The forces leave out the grid's response. Adding it, on a finer grid, moved 34 structures' free energies by 0.3 kJ/mol on average (0.4% of a typical barrier), and by at most 3.", "separate_reactants": {"about": "The zero of every level is the cluster alone at 1 mol/L, and the etchant together with its waters at 18.4 mol/L, which is pure water's 55.3 shared among such clusters, each in the continuum. Its metal has taken up no more water there, so the other levels include any that it then binds.", "cluster": {"centre": "W6", "centre's_charge": 2.16, "centre's_neighbours": [{"atoms": "W6–O5", "group": "O(W), which leaves", "length_ang": 1.892, "bond_order": 0.8, "charge": -0.81, "hydrogen_bonds_accepted": 0}, {"atoms": "W6–O7", "group": "OH", "length_ang": 1.877, "bond_order": 0.91, "charge": -0.78, "hydrogen_bonds_accepted": 0, "angle_from_the_leaving_atom": 113}, {"atoms": "W6–O8", "group": "O", "length_ang": 1.726, "bond_order": 1.68, "charge": -0.71, "hydrogen_bonds_accepted": 0, "angle_from_the_leaving_atom": 110}, {"atoms": "W6–O9", "group": "O", "length_ang": 1.725, "bond_order": 1.69, "charge": -0.71, "hydrogen_bonds_accepted": 0, "angle_from_the_leaving_atom": 109}], "highest_filled_eV": -11.31, "lowest_empty_eV": 0.129, "imaginary_modes_counted_as_real_per_cm": ["20i"]}, "etchant_with_its_waters": {"molecules": "3 H₂O", "highest_filled_eV": -11.383}}, "mechanism": "hydrolysis, in which the metal's uptake of water isn't counted as a step of its own", "lowest_path_found": [{"point": "the reactants' complex", "molecules": "W₂H₆O₉ + H₂O", "free_energy_at_25_C_kJ_per_mol": {"ωB97M-V": -27.5, "PBE0-D3(BJ)": -22.6, "r²SCAN-D4": -34.7, "LC-ωPBE-D3(BJ)": -26.9, "ωB97M-V in C-PCM": -47.3}, "energy_without_thermal_terms_by_ωB97M-V_kJ_per_mol": -96.7, "centre": "W6", "centre's_charge": 2.06, "centre's_neighbours": [{"atoms": "W6–O5", "group": "O(W), which leaves", "length_ang": 1.993, "bond_order": 0.58, "charge": -0.81, "hydrogen_bonds_accepted": 0}, {"atoms": "W6–O7", "group": "O", "length_ang": 1.732, "bond_order": 1.7, "charge": -0.69, "hydrogen_bonds_accepted": 0, "angle_from_the_leaving_atom": 98}, {"atoms": "W6–O8", "group": "O", "length_ang": 1.734, "bond_order": 1.67, "charge": -0.71, "hydrogen_bonds_accepted": 0, "angle_from_the_leaving_atom": 96}, {"atoms": "W6–O9", "group": "OH", "length_ang": 1.927, "bond_order": 0.79, "charge": -0.82, "hydrogen_bonds_accepted": 0, "angle_from_the_leaving_atom": 154}, {"atoms": "W6–O11", "group": "OH₂", "length_ang": 2.346, "bond_order": 0.21, "charge": -0.73, "hydrogen_bonds_accepted": 0, "angle_from_the_leaving_atom": 83}, {"atoms": "W6–O12", "group": "OH₂", "length_ang": 2.3, "bond_order": 0.23, "charge": -0.74, "hydrogen_bonds_accepted": 0, "angle_from_the_leaving_atom": 77}]}, {"point": "saddle 1", "what": "Between the two ends of its descents, W6–O5 breaks.", "unstable_mode_per_cm": "43i", "that_mode_mostly_changes": ["O5–W6"], "free_energy_at_25_C_kJ_per_mol": {"ωB97M-V": -7.4, "PBE0-D3(BJ)": 1.0, "r²SCAN-D4": -15.4, "LC-ωPBE-D3(BJ)": -5.3, "ωB97M-V in C-PCM": -38.5}, "energy_without_thermal_terms_by_ωB97M-V_kJ_per_mol": -74.0, "note": "By ωB97M-V, with the thermal terms, it lies under a neighbouring minimum, and so is no barrier from that side.", "centre": "W6", "centre's_charge": 2.14, "centre's_neighbours": [{"atoms": "W6–O5", "group": "O(W), which leaves", "length_ang": 2.981, "bond_order": 0.05, "charge": -0.72, "hydrogen_bonds_accepted": 0}, {"atoms": "W6–O7", "group": "OH", "length_ang": 1.857, "bond_order": 0.97, "charge": -0.79, "hydrogen_bonds_accepted": 0, "angle_from_the_leaving_atom": 78}, {"atoms": "W6–O8", "group": "O", "length_ang": 1.728, "bond_order": 1.69, "charge": -0.7, "hydrogen_bonds_accepted": 0, "angle_from_the_leaving_atom": 169}, {"atoms": "W6–O9", "group": "O", "length_ang": 1.747, "bond_order": 1.53, "charge": -0.76, "hydrogen_bonds_accepted": 1, "angle_from_the_leaving_atom": 79}, {"atoms": "W6–O12", "group": "OH", "length_ang": 1.892, "bond_order": 0.87, "charge": -0.8, "hydrogen_bonds_accepted": 0, "angle_from_the_leaving_atom": 64}]}, {"point": "the products' complex", "molecules": "WH₆O₆ + WH₂O₄", "free_energy_at_25_C_kJ_per_mol": {"ωB97M-V": -3.6, "PBE0-D3(BJ)": 0.1, "r²SCAN-D4": -13.7, "LC-ωPBE-D3(BJ)": -3.0, "ωB97M-V in C-PCM": -24.3}, "energy_without_thermal_terms_by_ωB97M-V_kJ_per_mol": -70.5, "centre": "W6", "centre's_charge": 2.15, "centre's_neighbours": [{"atoms": "W6–O5", "group": "O(W), which leaves", "length_ang": 3.49, "bond_order": 0, "charge": -0.7, "hydrogen_bonds_accepted": 1}, {"atoms": "W6–O7", "group": "OH", "length_ang": 1.858, "bond_order": 0.97, "charge": -0.79, "hydrogen_bonds_accepted": 0}, {"atoms": "W6–O8", "group": "O", "length_ang": 1.732, "bond_order": 1.67, "charge": -0.72, "hydrogen_bonds_accepted": 0}, {"atoms": "W6–O9", "group": "O", "length_ang": 1.749, "bond_order": 1.52, "charge": -0.76, "hydrogen_bonds_accepted": 1}, {"atoms": "W6–O12", "group": "OH", "length_ang": 1.874, "bond_order": 0.92, "charge": -0.8, "hydrogen_bonds_accepted": 0}]}], "barrier": {"at_25_C_kJ_per_mol": {"ωB97M-V": 24.0, "PBE0-D3(BJ)": 23.6, "r²SCAN-D4": 21.0, "LC-ωPBE-D3(BJ)": 23.9, "ωB97M-V in C-PCM": 23.0}, "range_over_the_methods_kJ_per_mol": 3.0, "that_range_as_percent_of_ωB97M-V's_barrier": 13, "by_ωB97M-V_it_runs": "from the reactants' complex to the products' complex", "its_parts_by_ωB97M-V_kJ_per_mol": {"energy_in_a_vacuum": -25.3, "the_continuum": 51.4, "zero_point_energy": -3.8, "thermal_enthalpy": -1.4, "minus_T_times_entropy": 2.9}, "the_same_rise_by_the_structures'_B3LYP-D4_kJ_per_mol": 27.9}, "rates": [{"celsius": 25, "barrier_by_ωB97M-V_kJ_per_mol": 24.0, "log10_of_the_rate_per_second_in_pure_water": {"ωB97M-V": 8.6, "PBE0-D3(BJ)": 8.7, "r²SCAN-D4": 9.1, "LC-ωPBE-D3(BJ)": 8.6, "ωB97M-V in C-PCM": 8.8}}, {"celsius": 80, "barrier_by_ωB97M-V_kJ_per_mol": 24.6, "log10_of_the_rate_per_second_in_pure_water": {"ωB97M-V": 9.2, "PBE0-D3(BJ)": 9.2, "r²SCAN-D4": 9.7, "LC-ωPBE-D3(BJ)": 9.2, "ωB97M-V in C-PCM": 9.4}}, {"celsius": 160, "barrier_by_ωB97M-V_kJ_per_mol": 25.5, "log10_of_the_rate_per_second_in_pure_water": {"ωB97M-V": 9.9, "PBE0-D3(BJ)": 9.6, "r²SCAN-D4": 10.2, "LC-ωPBE-D3(BJ)": 9.9, "ωB97M-V in C-PCM": 10.0}}], "net_reaction": {"about": "That bond's reaction with the neutral reagent, between separate molecules in the continuum with no explicit water, each at 1 mol/L but for water, which is pure. Against eight measured equilibria, ωB97M-V's net reactions are 28 kJ/mol (109%) too favourable for the four in which HF replaces a borate's OH, and 6 (47%) off on average for the rest.", "smiles": "O + [O]=[W](=[O])([OH])[O][W](=[O])(=[O])[OH] >> [O]=[W](=[O])([OH])[OH] + [O]=[W](=[O])([OH])[OH]", "free_energy_at_25_C_kJ_per_mol": {"ωB97M-V": 1.2, "PBE0-D3(BJ)": 3.6, "r²SCAN-D4": 1.2, "LC-ωPBE-D3(BJ)": 4.3, "CCSD(T)": 12.2, "ωB97M-V in C-PCM": -3.8}, "energy_without_thermal_terms_by_ωB97M-V_kJ_per_mol": 19.2}, "starts_in_the_search": 10640, "doubts": ["Some of these results are doubtful; see the notes after them."], "series": ["MO₂(OH)–OMO₂OH, in which what changes is the element M", "WO₂(OH)–OWO₂OH with each etchant"], "structures_ang": {"the separate cluster": ["O -0.228 2.588 -0.839", "W -0.956 1.049 -1.123", "O -0.570 0.574 -2.736", "O -2.811 1.260 -0.918", "O -0.239 -0.227 0.076", "W 1.154 -0.671 1.278", "O 2.332 -1.953 0.576", "O 2.083 0.738 1.639", "O 0.449 -1.233 2.748", "H -3.438 0.774 -1.482", "H 2.223 -2.899 0.780"], "the reactants' complex": ["O 3.770 -1.507 -0.144", "W 2.139 -1.091 0.283", "O 1.104 -2.475 0.034", "O 2.096 -0.585 2.087", "O 1.491 0.253 -0.795", "W -0.044 0.940 -1.863", "O 0.558 2.538 -2.147", "O 0.338 0.065 -3.311", "O -1.907 1.348 -2.147", "O -0.478 -0.046 2.525", "O -1.067 -1.024 -1.088", "O -0.622 1.520 0.287", "H 1.171 -0.407 2.426", "H -2.536 0.617 -2.256", "H -0.755 0.460 3.306", "H -1.034 -0.843 2.523", "H -0.449 -1.708 -0.744", "H -1.716 -0.882 -0.380", "H -0.561 0.896 1.056", "H -1.498 1.933 0.347"], "saddle 1": ["O 0.488 1.558 0.266", "W -0.198 0.098 1.402", "O -0.958 1.016 2.655", "O 0.067 -1.508 2.446", "O -1.493 -0.359 0.326", "W -1.361 0.022 -2.628", "O -0.732 1.651 -1.996", "O -1.600 0.206 -4.329", "O -0.155 -1.218 -2.384", "O 1.175 -1.138 -0.022", "O 1.909 0.484 2.282", "O -3.044 -0.501 -1.942", "H 0.513 -2.248 2.004", "H 0.878 2.342 0.682", "H 0.761 -1.209 -0.920", "H 2.067 -0.780 -0.160", "H 2.585 0.857 1.691", "H -0.222 1.688 -1.113", "H -3.000 -0.681 -0.979", "H 2.319 -0.280 2.719"], "the products' complex": ["O 0.247 1.497 0.262", "W -0.280 0.058 1.507", "O -0.894 1.009 2.813", "O 0.147 -1.495 2.578", "O -1.693 -0.470 0.630", "W -1.249 0.116 -2.783", "O -0.689 1.761 -2.126", "O -1.663 0.255 -4.458", "O 0.057 -1.030 -2.588", "O 0.945 -1.225 -0.003", "O 1.900 0.529 2.144", "O -2.736 -0.492 -1.817", "H 0.530 -2.255 2.110", "H 0.744 2.253 0.612", "H 0.656 -1.165 -0.949", "H 1.905 -1.078 -0.003", "H 2.532 0.793 1.454", "H -0.281 1.725 -1.189", "H -2.510 -0.608 -0.849", "H 2.332 -0.177 2.654"]}, "notes_on_the_results": {"doubts": ["The highest point of the climb is the products' complex, and no saddle, so the barrier is only a rough one."]}, "run_times": ["search by a learned potential (OrbMol-v2) plus a model of solvation, 6 runs (9 to 20 atoms): 87 to 953 s each on 16 vCPUs (AMD EPYC, Intel Xeon).", "convergence of saddles, with the descents to their ends, by B3LYP-D4 in C-PCM water, in PySCF, 2 runs (20 atoms): 591 to 619 s each on 8 vCPUs (AMD EPYC).", "relaxation of the lowest candidates by B3LYP-D4 in C-PCM water, in PySCF, 7 runs (11 to 20 atoms): 74 to 675 s each on 8 vCPUs (AMD EPYC, Intel Xeon).", "vibrations by B3LYP-D4 in C-PCM water, in PySCF, 6 runs (11 to 20 atoms): 156 to 890 s each on 16 vCPUs (AMD EPYC).", "def2-TZVPD single points in PySCF, in four functionals in SMD water, and in ωB97M-V also in C-PCM and a vacuum, 12 runs (3 to 20 atoms): 18 to 1,937 s each on 4 vCPUs (AMD EPYC).", "relaxation of the lowest candidates by B3LYP-D4 in C-PCM water, in PySCF, 3 runs (3 to 9 atoms): 17 to 83 s each on 4 vCPUs (AMD EPYC).", "vibrations by B3LYP-D4 in C-PCM water, in PySCF, 3 runs (3 to 9 atoms): 7 to 67 s each on 4 vCPUs (AMD EPYC, Intel Xeon).", "search by a learned potential (OrbMol-v2) plus a model of solvation, 2 runs (3 to 7 atoms): 10 to 144 s each on 4 vCPUs (AMD EPYC)."]}